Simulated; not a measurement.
{"material": "amorphous Ta₀.₉Nb₀.₁O₂.₅ on GaN", "family": "amorphous insulators on GaN and silicon carbide", "design": {"channel": "GaN", "host": "Ta", "guest": "Nb", "share": 0.1, "nitrogen": 0}, "what": "one cell of amorphous Ta₀.₉Nb₀.₁O₂.₅", "formula": "Nb3Ta25O70", "method": "Quenched from the melt with the learned potential PET-MAD, which also gave the vibrations, and relaxed with its cell in r²SCAN (our DFT code). The gap with vibrations is from one snapshot, so its difference from the gap at rest is noisy. A gap is at Γ. It passes over one filled level for every 20 anions, and up to as many empty ones that are spread over fewer than ten atoms. The optical permittivity is from r²SCAN in VASP.", "check_against_measurements": {"summary": "Barriers for holes were compared with 18 photoemission values from three groups, mostly of simple oxides on GaN. A change of insulator within one group's values was 0.63 eV off, against 1.03 eV for predicting no change, but among the metal oxides alone it was hardly better than predicting no change. Barriers for electrons failed the same check (1.6 eV off, no better than no change), and oxynitrides, the interface's own dipole and the other properties are unchecked.", "properties": {"barrier for holes": {"bar": "missed, with an error in a change of 0.63 eV, where 0.5 was allowed and predicting no change gives 1.03", "least_change_taken_as_resolved": "0.65 eV"}}, "failed": {"barrier for electrons": "an error in a change of 1.63 eV, against a bar of 0.50 and 1.60 for predicting no change"}}, "known_limit": "Against 12 measured cases on GaN and SiC, ten of this method's conduction edges were within about 0.8 eV, as often high as low. MgO's was about 3 eV too low, and that of an oxide of Al and Ti 1.5 eV too high. So a change in the barrier for electrons between insulators was no better than predicting none.", "caveats": ["By our own rule, a cell is partly crystallised if its cations' strongest Bragg peak is over half a perfect crystal's. Glassy ones have 0.15 to 0.4 of it, and some lie between.", "The hybrid's gaps of these glasses can miss those of real films by about 2 eV either way. Silica's is 9.9 eV against a measured 8.9 (Afanas'ev and Stesmans, 2000), and MgO's barriers on GaN are 2.3 eV for holes and 0.1 for electrons, against a measured 1.2 and 2.8 (Supardan and colleagues, 2019)."], "quench_ps": 14.7, "partly_crystallised": false, "density_g_cm3": 6.263, "optical_permittivity_zz": 3.9, "gap_ev": {"r2scan": 3.993, "hse06": 5.055, "dielectric_dependent_pbe0": 5.883, "dielectric_dependent_pbe0_with_vibrations": 5.577}, "cations": {"Nb": {"anions_around": 4.667, "median_bond_angstrom": 1.899}, "Ta": {"anions_around": 5.32, "median_bond_angstrom": 1.944}}, "largest_force_left_ev_angstrom": 0.034, "structure_from_learned_potential": {"lattice_angstrom": [[11.602, 0.0, 0.0], [0.0, 11.602, 0.0], [0.0, 0.0, 11.602]], "sites_fractional": [["O", 0.3152, 0.8038, 0.0062], ["O", 0.3681, 0.0577, 0.4276], ["O", 0.152, 0.3171, 0.8525], ["O", 0.2318, 0.2326, 0.0609], ["Ta", 0.8328, 0.5642, 0.3685], ["O", 0.1009, 0.0531, 0.4715], ["O", 0.722, 0.5905, 0.7562], ["Ta", 0.129, 0.4538, 0.364], ["O", 0.645, 0.1056, 0.82], ["O", 0.9957, 0.1675, 0.1505], ["Ta", 0.6843, 0.3085, 0.4411], ["O", 0.3891, 0.5313, 0.2452], ["O", 0.0617, 0.1095, 0.9361], ["O", 0.5855, 0.7454, 0.6796], ["O", 0.6745, 0.2418, 0.2914], ["Ta", 0.6451, 0.8123, 0.3119], ["Ta", 0.7262, 0.865, 0.0145], ["Ta", 0.3549, 0.9391, 0.3199], ["O", 0.2656, 0.8119, 0.3725], ["Ta", 0.5306, 0.2, 0.8987], ["O", 0.5924, 0.3048, 0.0027], ["O", 0.2185, 0.0253, 0.2757], ["O", 0.7683, 0.1723, 0.0835], ["Nb", 0.8117, 0.5641, 0.0622], ["O", 0.3279, 0.8233, 0.6022], ["O", 0.6994, 0.9511, 0.4014], ["O", 0.0789, 0.402, 0.5146], ["O", 0.1795, 0.4311, 0.2084], ["O", 0.4063, 0.5939, 0.0106], ["O", 0.7641, 0.8639, 0.6025], ["O", 0.1198, 0.2643, 0.3268], ["O", 0.8005, 0.3586, 0.7055], ["Ta", 0.4161, 0.9425, 0.0051], ["O", 0.7161, 0.8762, 0.1815], ["O", 0.7258, 0.8616, 0.8406], ["O", 0.2556, 0.5663, 0.6199], ["O", 0.9165, 0.7422, 0.7417], ["O", 0.8077, 0.4027, 0.1219], ["O", 0.8, 0.0851, 0.6483], ["O", 0.862, 0.2017, 0.878], ["Ta", 0.105, 0.1197, 0.622], ["Ta", 0.5069, 0.5653, 0.1342], ["Nb", 0.4156, 0.3767, 0.3061], ["O", 0.499, 0.8551, 0.3648], ["O", 0.2097, 0.1005, 0.7474], ["O", 0.8387, 0.3099, 0.4865], ["O", 0.5409, 0.3989, 0.188], ["O", 0.1638, 0.7664, 0.8255], ["Ta", 0.944, 0.3952, 0.5993], ["Ta", 0.22, 0.1439, 0.3923], ["O", 0.6444, 0.171, 0.5202], ["O", 0.7905, 0.7227, 0.0064], ["O", 0.2243, 0.2078, 0.5482], ["O", 0.993, 0.2318, 0.6478], ["O", 0.4843, 0.4761, 0.6855], ["O", 0.1802, 0.5548, 0.918], ["O", 0.4149, 0.9468, 0.1692], ["Ta", 0.1164, 0.2866, 0.1496], ["Ta", 0.0591, 0.8102, 0.7131], ["O", 0.2863, 0.0333, 0.9696], ["O", 0.3788, 0.2262, 0.8594], ["O", 0.6655, 0.4451, 0.551], ["Nb", 0.3801, 0.4993, 0.5586], ["O", 0.3917, 0.7021, 0.7895], ["O", 0.5696, 0.6908, 0.2139], ["O", 0.4102, 0.6328, 0.4815], ["O", 0.0323, 0.3637, 0.0353], ["Ta", 0.251, 0.7124, 0.4976], ["O", 0.3405, 0.2409, 0.2864], ["O", 0.7413, 0.7057, 0.3913], ["O", 0.7247, 0.458, 0.3402], ["O", 0.4372, 0.9281, 0.8293], ["O", 0.5665, 0.8555, 0.0054], ["O", 0.882, 0.5357, 0.5255], ["Ta", 0.0639, 0.4475, 0.892], ["O", 0.9766, 0.4872, 0.3244], ["Ta", 0.2187, 0.1647, 0.8958], ["O", 0.8525, 0.6211, 0.2055], ["Ta", 0.4565, 0.8408, 0.6991], ["O", 0.5101, 0.0833, 0.0058], ["O", 0.5442, 0.96, 0.6123], ["O", 0.298, 0.4183, 0.4329], ["O", 0.8576, 0.9713, 0.0081], ["O", 0.5117, 0.3664, 0.4335], ["Ta", 0.6838, 0.0056, 0.5506], ["Ta", 0.9197, 0.1197, 0.0148], ["Ta", 0.2952, 0.6795, 0.9105], ["Ta", 0.7631, 0.1998, 0.7545], ["O", 0.1068, 0.7521, 0.5723], ["Ta", 0.7472, 0.76, 0.7241], ["O", 0.0434, 0.9659, 0.6869], ["O", 0.6153, 0.3061, 0.7765], ["O", 0.1714, 0.6061, 0.3986], ["O", 0.6483, 0.5435, 0.0436], ["Ta", 0.6903, 0.2995, 0.1377], ["O", 0.0028, 0.4621, 0.74], ["Ta", 0.6492, 0.4556, 0.7043], ["O", 0.9227, 0.5321, 0.9518]]}, "structure_after_r2scan": {"lattice_angstrom": [[11.352, -0.243, -0.238], [-0.243, 11.507, -0.019], [-0.238, -0.019, 12.031]], "sites_fractional": [["O", 0.3138, 0.8036, 0.0018], ["O", 0.3677, 0.075, 0.4085], ["O", 0.1493, 0.3199, 0.8536], ["O", 0.2446, 0.2488, 0.0459], ["Ta", 0.8269, 0.5698, 0.3757], ["O", 0.0862, 0.0513, 0.4687], ["O", 0.7206, 0.5798, 0.7398], ["Ta", 0.1198, 0.4468, 0.3637], ["O", 0.6518, 0.1071, 0.8377], ["O", 0.0266, 0.1477, 0.1503], ["Ta", 0.6856, 0.2937, 0.431], ["O", 0.397, 0.5316, 0.2482], ["O", 0.0655, 0.1082, 0.9286], ["O", 0.5782, 0.7424, 0.691], ["O", 0.6898, 0.2352, 0.2829], ["Ta", 0.652, 0.8205, 0.3083], ["Ta", 0.737, 0.8752, 0.0228], ["Ta", 0.3515, 0.948, 0.3124], ["O", 0.2684, 0.8224, 0.385], ["Ta", 0.5392, 0.205, 0.9066], ["O", 0.6089, 0.3197, 0.9979], ["O", 0.1998, 0.0164, 0.2793], ["O", 0.7875, 0.1957, 0.0805], ["Nb", 0.8211, 0.577, 0.079], ["O", 0.3165, 0.821, 0.6171], ["O", 0.7106, 0.9444, 0.4136], ["O", 0.083, 0.4068, 0.5172], ["O", 0.164, 0.4351, 0.2083], ["O", 0.4034, 0.5919, 0.0152], ["O", 0.76, 0.8595, 0.6164], ["O", 0.1085, 0.2654, 0.3317], ["O", 0.7949, 0.3504, 0.6879], ["Ta", 0.4162, 0.9484, 0.006], ["O", 0.7287, 0.8846, 0.1863], ["O", 0.7314, 0.8413, 0.8561], ["O", 0.2441, 0.566, 0.6177], ["O", 0.9188, 0.7393, 0.7384], ["O", 0.816, 0.4173, 0.1461], ["O", 0.7947, 0.0839, 0.6602], ["O", 0.8762, 0.2261, 0.8744], ["Ta", 0.1064, 0.1196, 0.6185], ["Ta", 0.5082, 0.565, 0.1346], ["Nb", 0.4068, 0.3714, 0.2922], ["O", 0.5013, 0.869, 0.3441], ["O", 0.2122, 0.1143, 0.7439], ["O", 0.8435, 0.3094, 0.483], ["O", 0.5347, 0.3939, 0.1788], ["O", 0.1671, 0.7582, 0.8163], ["Ta", 0.9461, 0.3964, 0.5972], ["Ta", 0.2022, 0.1381, 0.3896], ["O", 0.647, 0.1566, 0.5085], ["O", 0.8137, 0.7365, 0.0294], ["O", 0.2287, 0.2012, 0.5404], ["O", 0.999, 0.2321, 0.6423], ["O", 0.4755, 0.4671, 0.6778], ["O", 0.1687, 0.5495, 0.9244], ["O", 0.395, 0.9575, 0.1624], ["Ta", 0.1394, 0.2792, 0.1517], ["Ta", 0.064, 0.8034, 0.7025], ["O", 0.2881, 0.0369, 0.9607], ["O", 0.3863, 0.2335, 0.8611], ["O", 0.6432, 0.4206, 0.5392], ["Nb", 0.3659, 0.5004, 0.5593], ["O", 0.3915, 0.6971, 0.7992], ["O", 0.5719, 0.6962, 0.2108], ["O", 0.4057, 0.6387, 0.4921], ["O", 0.0252, 0.3271, 0.0314], ["Ta", 0.246, 0.7154, 0.4976], ["O", 0.3022, 0.2466, 0.2544], ["O", 0.7354, 0.7077, 0.3935], ["O", 0.7148, 0.4596, 0.3458], ["O", 0.4403, 0.931, 0.8352], ["O", 0.5721, 0.8706, 0.0134], ["O", 0.8809, 0.5356, 0.5282], ["Ta", 0.0494, 0.4364, 0.8967], ["O", 0.9677, 0.485, 0.3345], ["Ta", 0.2225, 0.1721, 0.8919], ["O", 0.8577, 0.6311, 0.2234], ["Ta", 0.452, 0.8391, 0.7116], ["O", 0.5135, 0.0953, 0.0164], ["O", 0.5402, 0.9528, 0.6158], ["O", 0.3058, 0.4145, 0.4256], ["O", 0.8536, 0.9963, 0.0045], ["O", 0.5114, 0.3196, 0.3941], ["Ta", 0.684, 0.997, 0.5569], ["Ta", 0.9365, 0.1447, 0.0144], ["Ta", 0.2905, 0.6758, 0.9115], ["Ta", 0.7647, 0.201, 0.7615], ["O", 0.096, 0.7426, 0.5633], ["Ta", 0.7451, 0.7527, 0.7325], ["O", 0.0521, 0.9606, 0.6763], ["O", 0.6154, 0.3021, 0.7754], ["O", 0.1764, 0.6014, 0.3969], ["O", 0.6562, 0.5519, 0.0548], ["Ta", 0.6976, 0.3077, 0.1403], ["O", 0.9943, 0.4563, 0.7464], ["Ta", 0.643, 0.442, 0.6885], ["O", 0.9237, 0.5246, 0.9718]]}, "run_times": ["r²SCAN and HSE06 on the channel's crystal in our DFT code (4 atoms): 11 s on 16 vCPUs (Intel Xeon).", "melt, quench and vibrations of the glass with PET-MAD, 6 runs (98 atoms): 965 to 2,458 s each on 4 vCPUs (AMD EPYC, Intel Xeon).", "r²SCAN relaxation of the glass in our DFT code, 6 runs (98 atoms): 195 to 579 s each on 16 vCPUs (AMD EPYC, Intel Xeon).", "levels of the glass in our DFT code, once with HSE06 and twice with dielectric-dependent PBE0, 6 runs (98 atoms): 255 to 442 s each on 16 vCPUs (AMD EPYC, Intel Xeon).", "melt and quench of the insulator on the channel with PET-MAD, 10 runs (282 atoms): 638 to 1,809 s each on 16 vCPUs (AMD EPYC, Intel Xeon).", "r²SCAN relaxation of the stack in our DFT code, 10 runs (372 atoms): 343 to 1,352 s each on 16 vCPUs (AMD EPYC, Intel Xeon)."]}